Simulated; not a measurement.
{"material": "amorphous SiO₂/largely crystalline HfO₂ with an oxide layer of 75% B and 25% Ce", "family": "dipole layers between amorphous silica and largely crystalline hafnia", "design": {"dopant": "B", "codopant": "Ce", "share": 25}, "added_cations_1e14_per_cm2": {"B": 5.44, "Ce": 1.81}, "method": "Learned potentials made this structure. NEP89 quenched the two films, and PET-MAD relaxed them, and then, with every mass set to 25 u, melted the middle of the stack at 5000 K, held it at 3200 K for 4.5 ps, cooled it to 1400 K in 9 ps and then to 100 K, and relaxed it. r²SCAN at 500 eV (PAW, Γ point, dipole correction) then relaxed it for up to 12 steps, towards 0.12 eV/Å. Atoms tagged 0 stayed where the potentials put them, and those tagged 2 moved as one body. The undoped stacks' and crystalline oxides' values were calculated beforehand in the DFT code, with the same PAW files. A threshold shift is the vacuum step of a blank, which is the same stack with a layer of HfO₂, less this stack's.", "check_against_measurements": "This method missed its check: for six elements, differences between mean shifts were 0.32 V off, where 0.25 was allowed and predicting no change gives 0.44. That supports a large change's direction, and not its size. The other quantities are unchecked. No measured shift was compared for B. No measured shift was compared for Ce.", "limits": "There is no silicon channel, gate metal or fixed charge, and the layer was put at the interface by hand. The potentials have no explicit long-range electrostatics. PET-MAD's energies favour large dipoles more than r²SCAN's do, so it probably exaggerates differences between layers. The slab's free faces can set its gap. The melt's height is fixed by an assumed volume for each oxide, which the added thickness mostly repeats.", "note": "This is one small glass. Its step scatters from glass to glass by 0.6 to 1.2 V, depending on the layer, so only the mean of many is a prediction. A state's shares are as the DFT code divides it among the atoms, and another division would give other shares.", "zero_of_the_shifts": "The blank only adds HfO₂ to HfO₂, which should shift nothing, yet its vacuum step lies 0.26 ± 0.05 V from that of the stack with no layer, for an unknown cause. So the zero of these shifts is unsure by about that much, and those from the blank were mostly more negative than the measured ones.", "threshold_shift_of_all_cells_V": {"mean": -0.508, "standard_error": 0.073, "cells": 122, "mean_from_the_stack_with_no_layer": -0.241}, "r2SCAN": {"vacuum_step_hafnia_less_silica_eV": -0.856, "slab_gap_eV": 1.956, "highest_filled_state_shares": {"Si": 0.0, "O": 0.95, "Hf": 0.05, "B": 0.0, "Ce": 0.0}, "lowest_empty_state_shares": {"Si": 0.0, "O": 0.04, "Hf": 0.0, "B": 0.0, "Ce": 0.95}, "threshold_shift_V": 0.004, "largest_force_left_eV_per_angstrom": 0.161, "dopants": {"B": {"effective_coordination_number": 2.79, "oxygen_bond_angstrom": 1.351, "share_of_its_oxygens_on_Si": 0.27, "share_of_its_oxygens_on_Hf": 0.67}, "Ce": {"effective_coordination_number": 5.66, "oxygen_bond_angstrom": 2.253, "share_of_its_oxygens_on_Si": 0.18, "share_of_its_oxygens_on_Hf": 0.91}}, "Si_O_Si_bridges": 44, "oxygens_on_one_Si": 8, "O_O_bonds": 0}, "structure_from_the_learned_potentials": {"cell_angstrom": [10.5, 10.5, 29.0], "elements": "Si O Si O O O O O O Si O O O O Si Si O Si O Si O O O O Si O Si Si O O Si O O Si Si Si O O O Si O Si O O O Si Si Si Si O O O O O O O O O O O Si Si O O Si O O Si O O O O O O O Hf Hf O O Hf O O O Hf O O Hf O Hf O O Hf O Hf O O Hf Hf O O Hf O O Hf O O O O Hf Hf Hf O O O O O Hf O Hf O O O O O O O O Hf Hf O O O Hf Hf Hf O O O O O O Hf Hf O O B O B O O O O B O O Ce Ce B O O O B O B O", "tags": "000101000011010100011110011110011111011001010010000110010001110111100011112121111121212121212111112212112121222211122122222112111221221212221222111111111111111111111", "positions_angstrom": [[9.522, 5.212, 6.498], [1.116, 10.161, 7.709], [8.882, 2.516, 6.492], [2.319, 1.635, 14.726], [2.77, 6.05, 5.666], [7.97, 1.89, 13.075], [8.828, 3.955, 5.714], [6.67, 3.954, 9.064], [2.35, 8.626, 5.784], [1.227, 9.735, 6.119], [0.904, 8.919, 15.211], [1.956, 7.079, 11.683], [7.623, 1.512, 6.224], [4.421, 8.332, 10.097], [9.323, 7.994, 6.438], [3.437, 4.527, 9.234], [2.025, 3.406, 5.403], [4.542, 7.228, 8.949], [2.175, 1.933, 7.454], [2.922, 0.483, 11.286], [8.838, 0.839, 10.496], [0.53, 1.747, 9.474], [5.452, 2.71, 13.53], [5.944, 7.46, 8.13], [6.15, 8.318, 6.75], [4.458, 0.049, 11.477], [1.196, 5.718, 11.126], [10.051, 7.802, 9.567], [2.74, 0.417, 9.673], [8.635, 5.38, 7.866], [1.447, 2.0, 5.997], [6.595, 9.933, 10.27], [6.242, 2.111, 11.06], [5.878, 9.219, 13.691], [9.236, 2.845, 13.252], [9.774, 2.184, 10.402], [1.71, 0.561, 5.276], [4.249, 3.168, 9.616], [5.829, 8.434, 12.282], [3.375, 7.465, 6.234], [9.518, 6.581, 5.656], [6.4, 1.762, 12.675], [7.717, 8.217, 6.33], [4.467, 5.748, 9.537], [3.365, 7.484, 7.86], [2.111, 4.739, 6.38], [1.221, 8.53, 11.762], [8.258, 4.146, 8.841], [6.875, 0.624, 7.391], [3.033, 4.495, 7.675], [9.944, 7.774, 7.944], [6.132, 0.268, 13.388], [10.234, 2.436, 11.968], [5.924, 9.937, 6.843], [8.842, 2.826, 8.089], [8.69, 8.563, 10.054], [4.935, 7.755, 5.779], [0.576, 4.932, 6.878], [10.242, 9.147, 5.75], [0.658, 8.788, 10.252], [8.12, 10.06, 9.802], [5.791, 2.647, 9.574], [5.98, 1.523, 8.383], [10.402, 6.341, 10.243], [5.334, 9.29, 10.993], [9.06, 3.689, 10.218], [2.975, 3.015, 16.939], [1.67, 0.915, 8.606], [10.326, 1.927, 6.12], [8.086, 10.448, 8.236], [2.113, 4.832, 10.101], [2.109, 9.821, 12.086], [8.494, 4.827, 15.823], [6.932, 8.532, 14.68], [1.448, 4.665, 23.719], [10.423, 8.946, 17.03], [8.453, 6.11, 22.189], [8.333, 6.592, 19.968], [5.113, 0.959, 20.038], [10.297, 7.205, 19.521], [8.723, 10.236, 17.237], [1.472, 0.994, 20.135], [6.696, 2.274, 21.713], [10.24, 0.68, 19.28], [1.442, 2.221, 23.657], [8.67, 4.35, 13.461], [3.197, 3.517, 23.296], [7.938, 6.448, 14.177], [6.698, 3.524, 23.3], [3.042, 4.073, 14.253], [4.951, 9.915, 23.716], [3.06, 2.304, 19.553], [10.195, 7.517, 21.698], [3.043, 7.233, 19.227], [1.625, 3.682, 19.369], [0.992, 4.409, 16.23], [5.305, 4.897, 18.154], [4.904, 10.421, 18.194], [6.701, 10.244, 21.903], [8.454, 9.922, 23.714], [6.725, 2.258, 19.601], [3.201, 4.988, 21.904], [10.023, 9.176, 19.295], [6.539, 7.578, 19.547], [10.198, 10.243, 21.892], [9.449, 7.186, 17.574], [3.196, 2.267, 21.708], [3.114, 6.911, 15.198], [4.951, 0.858, 22.194], [10.201, 8.77, 23.282], [1.449, 0.855, 22.181], [10.19, 2.271, 21.702], [6.799, 1.022, 17.957], [5.016, 6.247, 19.983], [10.129, 4.967, 18.87], [8.449, 2.229, 23.665], [4.951, 6.106, 22.192], [10.23, 2.646, 18.397], [3.203, 8.769, 23.286], [6.711, 7.522, 21.707], [3.205, 7.515, 21.703], [3.203, 10.24, 21.895], [4.945, 4.667, 23.724], [1.497, 6.355, 20.163], [3.471, 5.85, 17.878], [1.451, 7.474, 23.651], [1.472, 7.964, 18.16], [1.691, 3.036, 13.211], [8.488, 5.384, 17.707], [8.461, 7.478, 23.664], [6.7, 4.994, 21.91], [6.952, 9.309, 18.579], [8.449, 0.862, 22.187], [1.45, 6.101, 22.185], [2.861, 4.934, 16.054], [4.944, 2.224, 23.67], [8.392, 1.142, 20.062], [4.956, 7.474, 23.662], [8.45, 4.672, 23.721], [10.2, 4.988, 21.9], [4.986, 4.333, 16.309], [6.706, 8.772, 23.292], [10.197, 3.518, 23.292], [1.452, 9.915, 23.707], [0.083, 8.436, 12.945], [0.346, 3.789, 18.932], [9.245, 8.302, 14.943], [8.398, 5.182, 14.513], [4.353, 8.919, 14.334], [4.535, 8.579, 18.932], [2.609, 1.926, 11.878], [3.214, 0.851, 18.255], [3.694, 7.912, 14.762], [0.952, 4.755, 12.375], [10.392, 2.561, 14.351], [4.407, 2.159, 15.341], [0.99, 2.236, 16.391], [8.035, 7.724, 14.582], [0.645, 0.303, 17.456], [7.239, 3.953, 18.576], [4.836, 3.354, 19.342], [7.581, 10.338, 17.898], [6.681, 6.426, 17.873], [10.485, 8.549, 14.304], [4.948, 0.321, 16.234]]}, "structure_after_r2SCAN": {"cell_angstrom": [10.5, 10.5, 29.0], "elements": "Si O Si O O O O O O Si O O O O Si Si O Si O Si O O O O Si O Si Si O O Si O O Si Si Si O O O Si O Si O O O Si Si Si Si O O O O O O O O O O O Si Si O O Si O O Si O O O O O O O Hf Hf O O Hf O O O Hf O O Hf O Hf O O Hf O Hf O O Hf Hf O O Hf O O Hf O O O O Hf Hf Hf O O O O O Hf O Hf O O O O O O O O Hf Hf O O O Hf Hf Hf O O O O O O Hf Hf O O B O B O O O O B O O Ce Ce B O O O B O B O", "tags": "000101000011010100011110011110011111011001010010000110010001110111100011112121111121212121212111112212112121222211122122222112111221221212221222111111111111111111111", "positions_angstrom": [[9.522, 5.212, 6.498], [1.116, 10.161, 7.709], [8.882, 2.516, 6.492], [2.256, 1.998, 14.814], [2.77, 6.05, 5.666], [7.931, 2.379, 13.06], [8.828, 3.955, 5.714], [6.67, 3.954, 9.064], [2.35, 8.626, 5.784], [1.227, 9.735, 6.119], [1.091, 9.317, 14.992], [2.058, 7.139, 11.562], [7.623, 1.512, 6.224], [4.448, 8.337, 10.106], [9.323, 7.994, 6.438], [3.441, 4.531, 9.226], [2.025, 3.406, 5.403], [4.542, 7.228, 8.949], [2.175, 1.933, 7.454], [2.994, 0.561, 11.262], [8.819, 0.886, 10.516], [0.524, 1.734, 9.467], [5.303, 2.596, 13.529], [5.944, 7.46, 8.13], [6.15, 8.318, 6.75], [4.525, 0.118, 11.457], [1.238, 5.792, 11.077], [10.092, 7.864, 9.555], [2.784, 0.475, 9.653], [8.635, 5.38, 7.866], [1.447, 2.0, 5.997], [6.607, 9.911, 10.235], [6.257, 2.189, 11.036], [6.014, 9.427, 13.654], [9.275, 3.226, 13.106], [9.78, 2.209, 10.391], [1.71, 0.561, 5.276], [4.241, 3.169, 9.596], [5.829, 8.503, 12.329], [3.375, 7.465, 6.234], [9.518, 6.581, 5.656], [6.436, 1.91, 12.654], [7.717, 8.217, 6.33], [4.468, 5.75, 9.536], [3.365, 7.484, 7.86], [2.111, 4.739, 6.38], [1.329, 8.588, 11.659], [8.258, 4.146, 8.841], [6.875, 0.624, 7.391], [3.033, 4.495, 7.675], [9.944, 7.774, 7.944], [6.518, 0.344, 13.145], [10.263, 2.535, 11.928], [5.924, 9.937, 6.843], [8.842, 2.826, 8.089], [8.757, 8.626, 10.082], [4.935, 7.755, 5.779], [0.576, 4.932, 6.878], [10.242, 9.147, 5.75], [0.739, 8.853, 10.162], [8.132, 10.093, 9.81], [5.786, 2.661, 9.556], [5.98, 1.523, 8.383], [10.439, 6.41, 10.226], [5.355, 9.31, 11.0], [9.073, 3.72, 10.204], [2.8, 3.663, 17.078], [1.67, 0.915, 8.606], [10.326, 1.927, 6.12], [8.086, 10.448, 8.236], [2.108, 4.84, 10.072], [2.21, 9.866, 12.03], [8.63, 5.258, 15.629], [7.01, 8.727, 14.694], [1.674, 5.232, 23.44], [10.583, 9.534, 16.79], [8.679, 6.677, 21.91], [8.539, 7.15, 19.683], [5.338, 1.498, 19.765], [10.519, 7.763, 19.257], [8.888, 10.784, 16.846], [1.791, 1.489, 19.832], [6.922, 2.841, 21.434], [10.471, 1.207, 19.16], [1.667, 2.788, 23.377], [8.807, 4.77, 13.254], [3.422, 4.084, 23.016], [8.362, 6.926, 13.979], [6.924, 4.091, 23.02], [3.085, 4.32, 14.204], [5.177, 10.482, 23.437], [3.211, 2.916, 19.185], [10.421, 8.084, 21.419], [3.247, 7.801, 18.978], [1.731, 4.26, 19.451], [0.996, 5.049, 15.984], [5.484, 5.442, 17.925], [5.195, 10.906, 17.98], [6.927, 10.811, 21.623], [8.68, 10.489, 23.434], [6.921, 2.807, 19.342], [3.427, 5.555, 21.625], [10.148, 9.728, 19.001], [6.75, 8.13, 19.272], [10.423, 10.81, 21.613], [9.687, 7.719, 17.289], [3.422, 2.834, 21.429], [3.161, 7.277, 14.875], [5.177, 1.425, 21.914], [10.427, 9.338, 23.003], [1.674, 1.422, 21.902], [10.416, 2.838, 21.423], [7.027, 1.587, 17.688], [5.238, 6.783, 19.708], [10.311, 5.542, 18.697], [8.675, 2.796, 23.386], [5.177, 6.673, 21.913], [10.385, 3.22, 18.364], [3.428, 9.336, 23.007], [6.937, 8.089, 21.428], [3.43, 8.082, 21.424], [3.429, 10.807, 21.616], [5.171, 5.234, 23.445], [1.718, 6.92, 19.884], [3.676, 6.458, 17.585], [1.676, 8.041, 23.372], [1.684, 8.587, 17.955], [1.782, 3.197, 13.172], [8.684, 5.939, 17.484], [8.686, 8.045, 23.385], [6.926, 5.562, 21.631], [7.2, 9.852, 18.281], [8.675, 1.429, 21.908], [1.676, 6.668, 21.906], [2.921, 5.393, 15.89], [5.17, 2.791, 23.39], [8.581, 1.674, 19.811], [5.182, 8.042, 23.383], [8.676, 5.239, 23.441], [10.426, 5.555, 21.62], [4.997, 4.652, 16.192], [6.932, 9.339, 23.013], [10.422, 4.085, 23.012], [1.678, 10.482, 23.427], [0.202, 8.522, 12.838], [0.505, 4.37, 18.913], [9.356, 8.931, 14.752], [8.623, 5.619, 14.312], [4.458, 9.35, 14.305], [4.783, 9.119, 18.766], [2.641, 1.986, 11.873], [3.614, 1.512, 17.787], [3.739, 8.332, 14.585], [0.973, 4.878, 12.349], [10.396, 2.969, 14.247], [4.335, 2.445, 15.474], [0.818, 2.903, 16.296], [8.242, 8.164, 14.474], [0.778, 0.91, 17.293], [7.422, 4.508, 18.329], [5.023, 3.917, 19.126], [7.794, 10.896, 17.574], [6.878, 6.968, 17.596], [10.633, 8.908, 14.142], [5.281, 0.639, 16.0]]}, "run_times": ["melt and quench of 2 cells with the learned potential PET-MAD, 64 runs (165 atoms): 2,127 to 4,550 s each on 4 vCPUs (AMD EPYC, Intel Xeon).", "r²SCAN relaxation, 126 runs (165 atoms): 375 to 9,217 s each on 16 vCPUs (AMD EPYC, Intel Xeon).", "HSE06 single point, 3 runs (165 atoms): 893 to 955 s each on 16 vCPUs (Intel Xeon).", "r²SCAN relaxation, with no result as it passed its time limit: 21,604 s on 16 vCPUs (Intel Xeon)."]}